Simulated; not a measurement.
{"formula": "LaSbS2Br2", "space_group": "P2_1/c", "property": "orbital make-up of the electronic states", "method": {"name": "r²SCAN+rVV10, with Löwdin's projections of the states", "program": "our DFT code", "known_error": "In our tests on 61 crystals, our DFT code and VASP agreed within 0.05 eV on a centre and 1 point on a share nine times in ten, but another choice of orbitals often changes a share by 10 to 60% of itself, and typically moves a centre by 0.1 eV, or by 0.3 for an early metal's d and 0.7 for a metal's p."}, "notes": ["Our DFT code projects the states on free atoms' orbitals, made orthogonal by Löwdin's method, and our own script averages over energy, so counts and shares are approximate.", "A shell's centre is the mean energy of the middle 80% of its filled states, over all its element's atoms, and its marks are the means around their 10% and 90% points. Its count includes its share of the bonds, so a formally empty shell has one too.", "Energies are from the valence-band top, and states are counted down to −12 eV, or −17 for La 5d, Sb 5s, Sb 5p, S 3p and Br 4p. A shell may have gaps between its marks, so its centre is a mean and needn't be a level. Weight in a distant band can pull a mark far out, and the centre too.", "The shares of the highest filled and the lowest empty state are means over any states that are degenerate with them. Those within 0.3 eV can differ, since a flatter band nearby can outweigh that state.", "The rest of the states lies in shells that aren't named, such as most elements' outer s, or in no orbital, as between the atoms. Most metals' empty p shells aren't projected on, so their neighbours' counts and shares take in part of that weight.", "The d shell of La is wide enough to take in part of the neighbours' states, so its weight in the filled states can be too high.", "The f shell of La is empty in the free atom, so its count is mixed in from other states, and its weight in the filled states depends much on the projection.", "r²SCAN puts the empty f levels of La too low, so their share of the lowest empty states can be too high.", "These states are calculated without spin–orbit coupling, which would split Br 4p and Sb 5p.", "The remaining notes are on the crystal's structure and ground state.", "The gap in r²SCAN+rVV10 is typically 20 to 30% too narrow, by our tests."], "values": {"filled_shells": {"La 5d": {"electrons_per_atom": 1.7, "centre_eV": null, "lower_mark_eV": null, "upper_mark_eV": -1.0}, "La 4f": {"electrons_per_atom": 0.2, "centre_eV": -1.54, "lower_mark_eV": -3.0, "upper_mark_eV": -0.4}, "Sb 5s": {"electrons_per_atom": 1.8, "centre_eV": -7.89, "lower_mark_eV": -13.3, "upper_mark_eV": -1.4}, "Sb 5p": {"electrons_per_atom": 2.4, "centre_eV": null, "lower_mark_eV": null, "upper_mark_eV": -0.9}, "S 3p": {"electrons_per_atom": 4.6, "centre_eV": -2.18, "lower_mark_eV": null, "upper_mark_eV": -0.5}, "Br 4p": {"electrons_per_atom": 5.4, "centre_eV": -2.1, "lower_mark_eV": -3.4, "upper_mark_eV": -0.9}}, "shares_within_0.3_eV_of_the_valence_band_top_percent": {"S 3p": 69, "Br 4p": 14, "Sb 5p": 5, "Sb 5s": 5, "La 5d": 2, "La 4f": 2, "the rest": 2}, "shares_within_0.3_eV_of_the_conduction_band_bottom_percent": {"Sb 5p": 59, "S 3p": 12, "La 4f": 6, "La 5d": 5, "Br 4p": 2, "Sb 5s": 1, "the rest": 14}, "shares_of_the_highest_filled_state_percent": {"S 3p": 73, "Br 4p": 9, "Sb 5s": 7, "Sb 5p": 6, "La 4f": 2, "La 5d": 1, "the rest": 2}, "shares_of_the_lowest_empty_state_percent": {"Sb 5p": 62, "S 3p": 9, "La 5d": 5, "La 4f": 5, "Br 4p": 2, "the rest": 17}}, "structure": {"cell": {"a": 8.796, "b": 9.226, "c": 17.235, "beta": 104.43}, "sites": [["La", "4e", 0.1125, 0.1307, 0.2354], ["La", "4e", 0.3775, 0.6239, 0.256], ["Sb", "4e", 0.2277, 0.6584, 0.9462], ["Sb", "4e", 0.2328, 0.0464, 0.9569], ["S", "4e", 0.0287, 0.6498, 0.4492], ["S", "4e", 0.1613, 0.6699, 0.8017], ["S", "4e", 0.1644, 0.0703, 0.8121], ["S", "4e", 0.4262, 0.6481, 0.4483], ["Br", "4e", 0.0532, 0.617, 0.1261], ["Br", "4e", 0.3375, 0.5668, 0.6573], ["Br", "4e", 0.3419, 0.1801, 0.6647], ["Br", "4e", 0.4223, 0.1208, 0.3685]], "relaxed_in": "r²SCAN+rVV10", "starting_structure": "a measured one from the Crystallography Open Database"}, "ground_state": {"method": "r²SCAN+rVV10", "program": "our DFT code", "energy_above_hull_meV_per_atom": 0, "magnetic_order": "none"}, "notes_on_the_results": {"notes": ["Part of La 5d lies far down, among the s bands, which pull its lower mark down to −13.0 eV, and can pull its centre too, which comes out at −3.50 eV, so neither is given as a value.", "Part of Sb 5p lies far down, among the s bands, which pull its lower mark down to −11.7 eV, and can pull its centre too, which comes out at −3.81 eV, so neither is given as a value.", "Part of S 3p lies far down, among the s bands, which pull its lower mark down to −5.3 eV, so that isn't given as a value."]}, "run_times": {"this_property": ["Our DFT code, r²SCAN+rVV10 single point with density of states (48 atoms, 3×3×3 k-mesh, 168-point k-mesh for the density of states): 6.6 min on 16 vCPUs (AMD EPYC)."]}}